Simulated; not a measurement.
{"subject": "A step of wet etching: the Si–H bond of Si(SiH₃)₃–H, attacked in water by H₂O₂, as an oxidant, with 3 further water molecules", "context": "The cluster is a free molecule that stands for one site of silicon, with no lattice to hold it. The etchant is met in peroxide baths. Clusters and etchants are crossed systematically, so this needn't be a workable etch, and one step's rate isn't a film's etch rate.", "cluster_smiles": "[SiH3][Si:1]([SiH3])([SiH3])[H:2]", "etchant_smiles": "[OH:3][OH:4]", "numbered_atoms": "1 is the centre, 2 leaves it, and 3 or an atom like it attacks, and parts from 4. Protons on N, O, S and halogens are free to move, so the names are of the starting forms.", "total_charge": 0, "method": {"search": "A learned potential (OrbMol-v2), with a correction for the solvent that we fitted to DFT, searched at random for the complexes, intermediates and saddles, with protons passing directly or by way of the other molecules. It kept only paths on which the named etchant breaks the named bond, though a water may bind the centre too, and which leave the cluster's other bonds whole. So an attack by another of the molecules, on another bond or on a capping group may be faster. Most of that search ran on a quicker network that we taught to copy the potential, which then refined the lowest. A further search sought only a 1,2-shift, in which the oxidant's O binds one end of the bond, and the other end moves on to it as the oxidant splits. All structures are closed shells, so no path by way of radicals, or of the solid's own electrons and holes, was searched.", "structures_and_vibrations": "B3LYP-D4 in PySCF, in a C-PCM continuum of water with SMD's radii (but at least 2 Å for metals), then converged the lowest candidates, followed each saddle downhill to both its ends by relaxations in short steps, and gave the vibrations, by differences of its forces. Its basis is def2-SVP on H to F, and def2-TZVP on heavier atoms without the main groups' f functions, with diffuse functions on N, chalcogens and halogens. Every structure, vibration and energy here is from DFT or beyond. ", "energies": "Final energies are single points by PySCF, in the def2-TZVPD basis with density fitting, in SMD's continuum of water at 25 °C, with SMD18's radii for Br and I and at least 2 Å for each metal. Elements past Kr have def2's scalar-relativistic core potentials, and there is no other relativity, no spin–orbit coupling and no counterpoise correction. The second continuum is C-PCM, with 1.2 times the van der Waals radii (1.32 Å for H, and at least 2.4 Å for metals) and no surface tensions. The values in a vacuum are on the same structures. There most ions with two or more negative charges don't bind their last electrons, which only the basis holds in. CCSD(T) is a composite estimate of its basis limit in a vacuum, with ωB97M-V's solvation energy added: Hartree–Fock in quadruple zeta, MP2's correlation extrapolated from triple and quadruple zeta (both by PySCF), and Psi4's DLPNO-CCSD(T) less its local MP2 in triple zeta, with its normal cut-offs, but for a tight one on pairs and looser ones on triples. The bases are jun-cc-pV(n+d)Z for H, B to F and Al to Cl, cc-pwCVnZ for the d block, and aug-cc-pwCVnZ less its highest diffuse shell for the heavier p block, with core potentials from Cu on. The d block's outer cores and the heavier p block's d shells are correlated, and other cores are frozen. On 14 small reactions of ours, the local approximation was 0.014 eV (0.6% of their mean size) from canonical CCSD(T) on average, and at most 0.04 eV (3%), and bound every complex a little too weakly.", "charges_and_bond_orders": "Charges, Wiberg's bond orders (both in intrinsic atomic orbitals) and frontier levels are ωB97M-V's in SMD. Atoms are numbered by their lines in that point's own structure, and angles are in degrees.", "free_energies": "A free energy adds to each method's energy the zero-point and thermal terms of a rigid rotor and harmonic oscillator, with Grimme's free-rotor entropy for soft modes, at 1 mol/L. Each state is the lowest arrangement that was found for it, with no symmetry number or entropy of conformers, so values are for one bond. Changes of conformer and of hydrogen bonds, the moves of protons away from an intermediate's centre or within the reactants' and products' complexes, and a metal's uptake of water are all taken to be fast.", "barriers_and_rates": "The barrier is the largest rise in free energy along the path, from the separate reactants, their complex, or any intermediate that is reached before that rise's top. B3LYP-D4, with estimated thermal terms, judges which minima off the path are so reached. But where such a minimum seemed deep enough to raise the barrier, and its way in lay within about 30 kJ/mol of that top, ωB97M-V at 25 °C settles it for all methods. Every method's barrier is along the path that is lowest by ωB97M-V, which needn't be its own lowest. Rates are Eyring's, with no tunnelling or recrossing. The continuum is that of pure water at 25 °C at every temperature, which is a rough stand-in for a hot or concentrated bath, and its own entropy is counted in the energy. Bringing molecules together costs a gas's entropy here, so a barrier from the separate reactants probably grows too fast with temperature, by roughly 15 kJ/mol in 100 K, and these rates give no reliable activation energy."}, "known_errors": "These calculations missed their check against measurements, in every method. On 31 measured rates of molecules in water, ωB97M-V's barriers are 13 kJ/mol (17%) off on average, which is over a hundredfold in rate. It orders 49 of 53 clearly different pairs of molecules' rates rightly, but its differences are about as far off as the measured ones are large. Against 19 etch rates of Si, Ge and their compounds, each taken as one site's barrier, it's 27 kJ/mol (30%) off, and orders only 16 of 21 clear pairs rightly, so it doesn't predict selectivities. Its 22 activation energies are 30 kJ/mol (51%) too low on average. No molecule tested an oxidation, fluoride's attack on Si, or any bond of Si or Ge but Si–O, and nothing tested HfO₂, ZrO₂, a low-k film or any III–V compound but AlN. For Si–Si and Si–H bonds, ωB97M-V's barriers are 4 kJ/mol (5%) off on average against five etch rates of silicon, in baths with no oxidant. In our oxidations by peroxides, ωB97M-V is on average 14 kJ/mol (about 12% of the barrier) above CCSD(T) at 100 highest saddles whose O–O is over 1.7 Å, by up to 49, but on average level with it at 292 shorter ones. So a barrier with a long O–O is probably too high, and its choice between two mechanisms with unlike O–O lengths is unreliable. The products' complex is the lowest oxidised form that was found, which may lie further steps beyond the last saddle. In our own tests, three new searches in place of the one, with an earlier and less thorough way of following them up, moved 102 barriers by 4 kJ/mol (6%) on average, 13 of them by over 10, and by at most 26. Converging and vibrating the structures again in a triple-zeta basis on every atom moved 21 smaller cases' barriers by 1.2 kJ/mol (1.4%) on average, and by at most 4. The forces leave out the grid's response. Adding it, on a finer grid, moved 34 structures' free energies by 0.3 kJ/mol on average (0.4% of a typical barrier), and by at most 3.", "separate_reactants": {"about": "The zero of every level is the cluster alone at 1 mol/L, and the etchant together with its waters at 1 mol/L, each in the continuum.", "cluster": {"centre": "Si2", "centre's_charge": -0.0, "centre's_neighbours": [{"atoms": "Si2–H8", "group": "H, which leaves", "length_ang": 1.491, "bond_order": 0.96, "charge": -0.09}, {"atoms": "Si2–Si1", "group": "SiH₃", "length_ang": 2.346, "bond_order": 1.0, "charge": 0.41, "angle_from_the_leaving_atom": 109}, {"atoms": "Si2–Si3", "group": "SiH₃", "length_ang": 2.346, "bond_order": 1.0, "charge": 0.41, "angle_from_the_leaving_atom": 109}, {"atoms": "Si2–Si4", "group": "SiH₃", "length_ang": 2.346, "bond_order": 1.0, "charge": 0.41, "angle_from_the_leaving_atom": 109}], "highest_filled_eV": -9.767, "lowest_empty_eV": 1.078}, "etchant_with_its_waters": {"molecules": "H₂O₂ + 3 H₂O", "highest_filled_eV": -10.452}}, "mechanism": "oxidation in one step", "lowest_path_found": [{"point": "the reactants' complex", "molecules": "Si₄H₁₀ + H₂O₂ + 3 H₂O", "free_energy_at_25_C_kJ_per_mol": {"ωB97M-V": 28.2, "PBE0-D3(BJ)": 31.3, "r²SCAN-D4": 29.4, "LC-ωPBE-D3(BJ)": 30.7, "CCSD(T)": 32.9, "ωB97M-V in C-PCM": 33.0}, "energy_without_thermal_terms_by_ωB97M-V_kJ_per_mol": -22.7, "centre": "Si2", "centre's_charge": -0.0, "centre's_neighbours": [{"atoms": "Si2–H5", "group": "H, which leaves", "length_ang": 1.493, "bond_order": 0.95, "charge": -0.1}, {"atoms": "Si2–Si1", "group": "SiH₃", "length_ang": 2.349, "bond_order": 1.0, "charge": 0.42, "angle_from_the_leaving_atom": 108}, {"atoms": "Si2–Si3", "group": "SiH₃", "length_ang": 2.345, "bond_order": 1.0, "charge": 0.41, "angle_from_the_leaving_atom": 108}, {"atoms": "Si2–Si4", "group": "SiH₃", "length_ang": 2.35, "bond_order": 0.99, "charge": 0.42, "angle_from_the_leaving_atom": 108}]}, {"point": "saddle 1", "what": "Between the two ends of its descents, Si2–O6 forms, H5–O6 forms, Si2–H5 breaks and O6–O7 breaks.", "unstable_mode_per_cm": "555i", "that_mode_mostly_changes": ["H5–O6", "O6–O7"], "free_energy_at_25_C_kJ_per_mol": {"ωB97M-V": 147.4, "PBE0-D3(BJ)": 134.0, "r²SCAN-D4": 105.0, "LC-ωPBE-D3(BJ)": 167.4, "CCSD(T)": 151.6, "ωB97M-V in C-PCM": 151.1}, "energy_without_thermal_terms_by_ωB97M-V_kJ_per_mol": 103.3, "centre": "Si2", "centre's_charge": 0.32, "centre's_neighbours": [{"atoms": "Si2–H5", "group": "H, which leaves", "length_ang": 1.55, "bond_order": 0.7, "charge": -0.11}, {"atoms": "Si2–Si1", "group": "SiH₃", "length_ang": 2.422, "bond_order": 0.85, "charge": 0.27, "angle_from_the_leaving_atom": 90}, {"atoms": "Si2–Si3", "group": "SiH₃", "length_ang": 2.347, "bond_order": 0.96, "charge": 0.36, "angle_from_the_leaving_atom": 122}, {"atoms": "Si2–Si4", "group": "SiH₃", "length_ang": 2.348, "bond_order": 0.96, "charge": 0.34, "angle_from_the_leaving_atom": 122}, {"atoms": "Si2–O6", "group": "O(O)", "length_ang": 1.874, "bond_order": 0.38, "charge": -0.53, "hydrogen_bonds_accepted": 1, "angle_from_the_leaving_atom": 63}], "other_changing_bonds": [{"atoms": "H5–O6", "length_ang": 1.81, "bond_order": 0.16}, {"atoms": "O6–O7", "length_ang": 1.647, "bond_order": 0.75}], "other_imaginary_modes_counted_as_real_per_cm": ["39i"]}, {"point": "the products' complex", "molecules": "Si₄H₁₀O + 4 H₂O", "free_energy_at_25_C_kJ_per_mol": {"ωB97M-V": -376.8, "PBE0-D3(BJ)": -377.7, "r²SCAN-D4": -377.7, "LC-ωPBE-D3(BJ)": -379.5, "CCSD(T)": -382.5, "ωB97M-V in C-PCM": -375.3}, "energy_without_thermal_terms_by_ωB97M-V_kJ_per_mol": -434.1, "centre": "Si2", "centre's_charge": 0.5, "centre's_neighbours": [{"atoms": "Si2–H5", "group": "H(O), which leaves", "length_ang": 2.306, "bond_order": 0, "charge": 0.38}, {"atoms": "Si2–Si1", "group": "SiH₃", "length_ang": 2.354, "bond_order": 0.96, "charge": 0.37}, {"atoms": "Si2–Si3", "group": "SiH₃", "length_ang": 2.348, "bond_order": 0.97, "charge": 0.39}, {"atoms": "Si2–Si4", "group": "SiH₃", "length_ang": 2.357, "bond_order": 0.95, "charge": 0.35}, {"atoms": "Si2–O6", "group": "OH", "length_ang": 1.675, "bond_order": 0.74, "charge": -0.89, "hydrogen_bonds_accepted": 1}]}], "barrier": {"at_25_C_kJ_per_mol": {"ωB97M-V": 147.4, "PBE0-D3(BJ)": 134.0, "r²SCAN-D4": 105.0, "LC-ωPBE-D3(BJ)": 167.4, "CCSD(T)": 151.6, "ωB97M-V in C-PCM": 151.1}, "range_over_the_methods_kJ_per_mol": 62.4, "that_range_as_percent_of_ωB97M-V's_barrier": 42, "by_ωB97M-V_it_runs": "from the separate reactants to saddle 1", "its_parts_by_ωB97M-V_kJ_per_mol": {"energy_in_a_vacuum": 73.9, "the_continuum": 29.4, "zero_point_energy": -5.3, "thermal_enthalpy": 2.2, "minus_T_times_entropy": 47.2}, "the_same_rise_by_the_structures'_B3LYP-D4_kJ_per_mol": 141.1}, "rates": [{"celsius": 25, "barrier_by_ωB97M-V_kJ_per_mol": 147.4, "log10_of_the_rate_per_second_with_1_mol_per_L_of_etchant": {"ωB97M-V": -13.0, "PBE0-D3(BJ)": -10.7, "r²SCAN-D4": -5.6, "LC-ωPBE-D3(BJ)": -16.5, "CCSD(T)": -13.8, "ωB97M-V in C-PCM": -13.7}, "log10_of_the_dilute_rate_constant_from_the_separate_reactants_by_ωB97M-V_L_per_mol_s": -13.0}, {"celsius": 80, "barrier_by_ωB97M-V_kJ_per_mol": 157.0, "log10_of_the_rate_per_second_with_1_mol_per_L_of_etchant": {"ωB97M-V": -10.4, "PBE0-D3(BJ)": -8.4, "r²SCAN-D4": -4.1, "LC-ωPBE-D3(BJ)": -13.3, "CCSD(T)": -11.0, "ωB97M-V in C-PCM": -10.9}}], "another_path": {"mechanism": "oxidation in several steps", "points": ["the reactants' complex", {"point": "saddle 2", "what": "Between the two ends of its descents, Si2–O7 forms, H22 moves from O7 to O10 and H27 moves from O10 to O9.", "unstable_mode_per_cm": "38i", "that_mode_mostly_changes": ["Si2–O7"], "free_energy_at_25_C_kJ_per_mol": {"ωB97M-V": 115.3, "PBE0-D3(BJ)": 109.1, "r²SCAN-D4": 98.0, "LC-ωPBE-D3(BJ)": 119.0, "CCSD(T)": 131.9, "ωB97M-V in C-PCM": 123.1}, "energy_without_thermal_terms_by_ωB97M-V_kJ_per_mol": 63.2, "centre": "Si2", "centre's_charge": 0.22, "centre's_neighbours": [{"atoms": "Si2–H5", "group": "H, which leaves", "length_ang": 1.496, "bond_order": 0.9, "charge": -0.14}, {"atoms": "Si2–Si1", "group": "SiH₃", "length_ang": 2.351, "bond_order": 0.96, "charge": 0.36, "angle_from_the_leaving_atom": 123}, {"atoms": "Si2–Si3", "group": "SiH₃", "length_ang": 2.341, "bond_order": 0.98, "charge": 0.37, "angle_from_the_leaving_atom": 118}, {"atoms": "Si2–Si4", "group": "SiH₃", "length_ang": 2.434, "bond_order": 0.85, "charge": 0.24, "angle_from_the_leaving_atom": 94}, {"atoms": "Si2–O7", "group": "O(O)", "length_ang": 2.115, "bond_order": 0.23, "charge": -0.51, "hydrogen_bonds_accepted": 2, "angle_from_the_leaving_atom": 82}], "other_changing_bonds": [{"atoms": "O9–H27", "length_ang": 1.069, "bond_order": 0.58}, {"atoms": "O10–H27", "length_ang": 1.424, "bond_order": 0.25}]}, {"point": "intermediate 1", "what": "an adduct", "molecules": "Si₄H₁₁O₂⁻ + H₃O⁺ + 2 H₂O", "free_energy_at_25_C_kJ_per_mol": {"ωB97M-V": 113.8, "PBE0-D3(BJ)": 107.4, "r²SCAN-D4": 96.2, "LC-ωPBE-D3(BJ)": 116.9, "CCSD(T)": 130.3, "ωB97M-V in C-PCM": 121.3}, "energy_without_thermal_terms_by_ωB97M-V_kJ_per_mol": 64.1, "centre": "Si2", "centre's_charge": 0.21, "centre's_neighbours": [{"atoms": "Si2–H5", "group": "H, which leaves", "length_ang": 1.495, "bond_order": 0.91, "charge": -0.14}, {"atoms": "Si2–Si1", "group": "SiH₃", "length_ang": 2.35, "bond_order": 0.96, "charge": 0.36, "angle_from_the_leaving_atom": 122}, {"atoms": "Si2–Si3", "group": "SiH₃", "length_ang": 2.341, "bond_order": 0.98, "charge": 0.38, "angle_from_the_leaving_atom": 118}, {"atoms": "Si2–Si4", "group": "SiH₃", "length_ang": 2.426, "bond_order": 0.86, "charge": 0.25, "angle_from_the_leaving_atom": 95}, {"atoms": "Si2–O7", "group": "O(O)", "length_ang": 2.154, "bond_order": 0.21, "charge": -0.52, "hydrogen_bonds_accepted": 2, "angle_from_the_leaving_atom": 81}], "imaginary_modes_counted_as_real_per_cm": ["66i"]}, {"point": "saddle 3", "what": "Between the two ends of its descents, H5–O6 forms, Si2–H5 breaks and O6–O7 breaks.", "unstable_mode_per_cm": "540i", "that_mode_mostly_changes": ["H5–O6", "O6–O7"], "free_energy_at_25_C_kJ_per_mol": {"ωB97M-V": 152.0, "PBE0-D3(BJ)": 140.0, "r²SCAN-D4": 112.8, "LC-ωPBE-D3(BJ)": 173.3, "CCSD(T)": 156.3, "ωB97M-V in C-PCM": 154.8}, "energy_without_thermal_terms_by_ωB97M-V_kJ_per_mol": 106.1, "centre": "Si2", "centre's_charge": 0.34, "centre's_neighbours": [{"atoms": "Si2–H5", "group": "H, which leaves", "length_ang": 1.548, "bond_order": 0.71, "charge": -0.11}, {"atoms": "Si2–Si1", "group": "SiH₃", "length_ang": 2.348, "bond_order": 0.96, "charge": 0.34, "angle_from_the_leaving_atom": 123}, {"atoms": "Si2–Si3", "group": "SiH₃", "length_ang": 2.35, "bond_order": 0.95, "charge": 0.34, "angle_from_the_leaving_atom": 123}, {"atoms": "Si2–Si4", "group": "SiH₃", "length_ang": 2.428, "bond_order": 0.84, "charge": 0.25, "angle_from_the_leaving_atom": 90}, {"atoms": "Si2–O6", "group": "O(O)", "length_ang": 1.856, "bond_order": 0.4, "charge": -0.56, "hydrogen_bonds_accepted": 0, "angle_from_the_leaving_atom": 64}], "other_changing_bonds": [{"atoms": "H5–O6", "length_ang": 1.818, "bond_order": 0.15}, {"atoms": "O6–O7", "length_ang": 1.639, "bond_order": 0.75}]}, "the products' complex"], "barrier_at_25_C_kJ_per_mol": {"ωB97M-V": 152.0, "PBE0-D3(BJ)": 140.0, "r²SCAN-D4": 112.8, "LC-ωPBE-D3(BJ)": 173.3, "CCSD(T)": 156.3, "ωB97M-V in C-PCM": 154.8}}, "rival_saddles": [{"between_the_same_states_as": "saddle 1", "point": "saddle 4", "what": "Between the two ends of its descents, Si2–O6 forms, H5–O6 forms, Si2–H5 breaks, O6–O7 breaks, H20 moves from O6 to O9, H23 moves from O8 to O7, H25 moves from O9 to O10 and H27 moves from O10 to O8.", "unstable_mode_per_cm": "811i", "that_mode_mostly_changes": ["H5–O6", "Si2–H5"], "free_energy_at_25_C_kJ_per_mol": {"ωB97M-V": 181.1, "PBE0-D3(BJ)": 141.9, "r²SCAN-D4": 99.5, "LC-ωPBE-D3(BJ)": 205.0, "CCSD(T)": 149.5, "ωB97M-V in C-PCM": 181.3}, "energy_without_thermal_terms_by_ωB97M-V_kJ_per_mol": 141.9, "centre": "Si2", "centre's_charge": 0.04, "centre's_neighbours": [{"atoms": "Si2–H5", "group": "H, which leaves", "length_ang": 1.641, "bond_order": 0.54, "charge": 0.06}, {"atoms": "Si2–Si1", "group": "SiH₃", "length_ang": 2.348, "bond_order": 0.99, "charge": 0.43, "angle_from_the_leaving_atom": 106}, {"atoms": "Si2–Si3", "group": "SiH₃", "length_ang": 2.346, "bond_order": 0.99, "charge": 0.44, "angle_from_the_leaving_atom": 105}, {"atoms": "Si2–Si4", "group": "SiH₃", "length_ang": 2.349, "bond_order": 0.98, "charge": 0.44, "angle_from_the_leaving_atom": 101}, {"atoms": "Si2–O6", "group": "OH(O)", "length_ang": 2.857, "bond_order": 0.14, "charge": -0.48, "hydrogen_bonds_accepted": 0, "angle_from_the_leaving_atom": 9}], "other_changing_bonds": [{"atoms": "H5–O6", "length_ang": 1.266, "bond_order": 0.38}, {"atoms": "O6–O7", "length_ang": 1.831, "bond_order": 0.56}]}], "net_reaction": {"about": "That bond's reaction with the neutral reagent, between separate molecules in the continuum with no explicit water, each at 1 mol/L but for water, which is pure. The path's own products may differ from these, as by taking up water. Against eight measured equilibria, ωB97M-V's net reactions are 28 kJ/mol (109%) too favourable for the four in which HF replaces a borate's OH, and 6 (47%) off on average for the rest.", "smiles": "OO + [SiH3][SiH]([SiH3])[SiH3] >> O + O[Si]([SiH3])([SiH3])[SiH3]", "free_energy_at_25_C_kJ_per_mol": {"ωB97M-V": -391.8, "PBE0-D3(BJ)": -385.7, "r²SCAN-D4": -387.7, "LC-ωPBE-D3(BJ)": -392.3, "CCSD(T)": -401.8, "ωB97M-V in C-PCM": -389.2}, "energy_without_thermal_terms_by_ωB97M-V_kJ_per_mol": -408.0}, "starts_in_the_search": 12060, "doubts": ["Some of these results are doubtful; see the notes after them."], "series": ["Si–H, with H or SiH₃ on the centre, in which what changes is the number of SiH₃ groups on the centre", "Si–H, with OH or SiH₃ on the centre, in which what changes is the number of SiH₃ groups on the centre", "Si–H, with F or SiH₃ on the centre, in which what changes is the number of SiH₃ groups on the centre", "Si–H, with SiH₃ or GeH₃ on the centre, in which what changes is the number of GeH₃ groups on the centre", "M–H with three M′H₃ groups, in which what changes is the elements M and M′", "Si–H, with SiH₃ or OSiH₃ on the centre, in which what changes is the number of OSiH₃ groups on the centre", "Si(SiH₃)₃–H with each etchant"], "structures_ang": {"the separate cluster": ["Si -0.854 -2.035 -0.219", "Si -0.554 0.232 0.304", "Si -0.176 1.452 -1.663", "Si 1.281 0.477 1.745", "H 0.366 -2.557 -0.890", "H -1.093 -2.835 1.012", "H -2.010 -2.222 -1.136", "H -1.780 0.748 0.977", "H 1.048 0.942 -2.337", "H 0.017 2.896 -1.365", "H -1.322 1.314 -2.602", "H 1.491 1.907 2.096", "H 1.077 -0.292 3.001", "H 2.510 -0.028 1.078"], "the reactants' complex": ["Si 0.577 -2.929 1.106", "Si 1.632 -1.736 -0.621", "Si 2.302 0.373 0.155", "Si 0.297 -1.505 -2.542", "H 2.864 -2.490 -1.000", "O -2.629 0.041 -0.788", "O -1.622 -0.715 -0.083", "O -1.612 0.676 2.224", "O -1.236 2.273 -1.374", "O -0.730 3.118 1.228", "H -0.183 -2.021 2.002", "H -0.358 -3.951 0.564", "H 1.600 -3.630 1.929", "H 3.285 0.243 1.264", "H 1.131 1.133 0.657", "H 2.936 1.160 -0.938", "H 1.102 -1.876 -3.739", "H -0.146 -0.101 -2.726", "H -0.892 -2.392 -2.505", "H -1.275 1.561 1.951", "H -1.602 -0.264 0.806", "H -2.128 0.857 -1.070", "H -0.944 0.330 2.836", "H -0.392 2.017 -1.778", "H -0.999 2.620 -0.483", "H -1.189 3.923 1.516", "H 0.210 3.283 1.410"], "saddle 1": ["Si 2.593 0.169 2.537", "Si 0.717 0.012 1.013", "Si -0.844 -0.812 2.560", "Si 1.623 -1.640 -0.387", "H 0.853 1.522 0.692", "O -0.497 0.732 -0.219", "O -1.658 -0.213 -0.905", "O 0.763 1.717 -2.530", "O -0.888 -0.259 -3.356", "O -3.730 1.329 -0.691", "H 2.362 1.173 3.622", "H 3.846 0.611 1.849", "H 2.939 -1.111 3.231", "H -2.121 -1.273 1.948", "H -0.263 -1.957 3.315", "H -1.191 0.240 3.558", "H 0.624 -2.276 -1.291", "H 2.258 -2.722 0.417", "H 2.686 -1.055 -1.254", "H -3.471 2.252 -0.538", "H -2.469 0.399 -0.827", "H 1.711 1.522 -2.473", "H 0.400 1.470 -1.647", "H -0.428 -1.091 -3.551", "H -0.175 0.423 -3.265", "H -1.380 -0.251 -1.895", "H -4.260 1.089 0.087"], "the products' complex": ["Si -3.218 -0.408 -0.979", "Si -1.213 0.592 -0.257", "Si -1.526 2.893 0.096", "Si 0.418 0.290 -1.932", "H -0.542 -1.037 1.230", "O -0.723 -0.049 1.210", "O 1.537 1.026 2.333", "O -0.169 -2.632 1.206", "O 3.381 -0.195 0.723", "O 2.300 -2.624 0.079", "H -3.037 -1.874 -1.158", "H -4.313 -0.191 0.006", "H -3.631 0.178 -2.283", "H -2.592 3.141 1.103", "H -0.267 3.522 0.580", "H -1.919 3.539 -1.183", "H 0.699 -1.152 -2.163", "H -0.082 0.879 -3.205", "H 1.696 0.963 -1.576", "H 0.686 0.677 1.973", "H 1.487 1.986 2.205", "H 0.724 -2.675 0.770", "H -0.766 -3.111 0.612", "H 3.449 0.338 -0.084", "H 2.731 0.291 1.292", "H 2.695 -1.738 0.287", "H 2.197 -2.628 -0.885"], "saddle 2": ["Si 1.109 -0.549 1.608", "Si 0.088 -1.467 -0.300", "Si 1.059 -0.984 -2.375", "Si 1.178 -3.632 -0.074", "H -1.295 -2.035 -0.283", "O -2.064 0.330 -1.306", "O -0.976 0.361 -0.343", "O 0.302 2.621 -0.746", "O -0.753 3.597 1.295", "O -2.023 1.511 1.756", "H 1.059 0.933 1.736", "H 2.544 -0.950 1.614", "H 0.492 -1.120 2.839", "H 0.580 0.260 -3.036", "H 0.854 -2.106 -3.336", "H 2.532 -0.850 -2.189", "H 2.654 -3.628 -0.333", "H 0.625 -4.664 -1.010", "H 1.037 -4.242 1.288", "H -2.511 -0.511 -1.092", "H -0.256 3.276 0.413", "H -1.679 0.989 0.957", "H 0.010 3.034 -1.573", "H -0.165 1.727 -0.696", "H -0.082 3.741 1.985", "H -2.979 1.610 1.625", "H -1.341 2.748 1.574"], "intermediate 1": ["Si 1.087 -0.567 1.619", "Si 0.098 -1.495 -0.300", "Si 1.068 -0.964 -2.363", "Si 1.184 -3.655 -0.093", "H -1.294 -2.041 -0.298", "O -2.086 0.333 -1.276", "O -0.983 0.367 -0.330", "O 0.280 2.613 -0.767", "O -0.734 3.610 1.274", "O -1.998 1.525 1.777", "H 1.087 0.919 1.695", "H 2.505 -1.019 1.691", "H 0.405 -1.076 2.842", "H 0.524 0.246 -3.034", "H 0.945 -2.099 -3.323", "H 2.527 -0.742 -2.154", "H 2.657 -3.634 -0.361", "H 0.631 -4.681 -1.034", "H 1.053 -4.271 1.267", "H -2.501 -0.530 -1.083", "H -0.252 3.275 0.383", "H -1.665 0.998 0.975", "H -0.029 3.020 -1.592", "H -0.188 1.716 -0.700", "H -0.051 3.762 1.950", "H -2.956 1.619 1.663", "H -1.315 2.769 1.572"], "saddle 3": ["Si -2.590 1.248 0.977", "Si -0.343 0.762 1.452", "Si 1.143 2.288 0.460", "Si -0.319 1.781 3.656", "H 0.105 -0.580 2.081", "O -0.103 -0.654 0.276", "O -0.357 -0.438 -1.328", "O 2.095 -0.784 -2.198", "O 1.194 -3.372 -2.922", "O -1.287 -2.700 -2.054", "H -3.498 0.476 1.875", "H -2.867 2.692 1.220", "H -3.001 0.941 -0.422", "H 0.784 3.683 0.841", "H 1.180 2.226 -1.029", "H 2.536 2.049 0.936", "H 1.045 1.768 4.276", "H -1.194 1.054 4.629", "H -0.765 3.209 3.703", "H 0.590 -0.504 -1.676", "H -0.799 -1.337 -1.583", "H 2.393 -0.191 -2.906", "H 2.757 -0.695 -1.493", "H 1.668 -4.056 -2.425", "H 1.632 -2.528 -2.680", "H -0.424 -3.089 -2.358", "H -1.574 -3.250 -1.308"], "saddle 4": ["Si 0.812 1.342 1.736", "Si 1.267 1.189 -0.563", "Si 0.288 2.859 -1.888", "Si 3.529 0.777 -1.041", "H 0.582 -0.214 -1.069", "O -0.228 -1.186 -1.099", "O -1.300 -2.663 -1.252", "O -1.133 -3.275 1.354", "O -2.216 0.197 -0.045", "O -2.414 -1.089 2.336", "H 1.838 2.213 2.367", "H 0.883 -0.012 2.343", "H -0.532 1.924 1.971", "H 0.910 4.166 -1.553", "H 0.520 2.559 -3.324", "H -1.171 2.927 -1.624", "H 3.700 0.510 -2.492", "H 4.328 1.973 -0.663", "H 4.003 -0.395 -0.262", "H -1.017 -0.672 -0.724", "H -0.662 -3.162 -1.788", "H -1.607 -4.107 1.505", "H -1.188 -3.114 0.369", "H -3.052 0.071 -0.519", "H -2.352 -0.220 0.847", "H -1.855 -0.683 3.016", "H -1.934 -1.914 2.061"]}, "notes_on_the_results": {"doubts": ["For saddle 4: Its closed shell is unstable: letting the spins polarise lowers PBE0's energy by 0.01 eV in a small basis, but the energies are the closed shell's.", "By r²SCAN-D4, saddle 4 is lower than saddle 1, so its own lowest path would cross that one."]}, "run_times": ["search by a learned potential (OrbMol-v2) plus a model of solvation, 2 runs (27 atoms): 308 to 591 s each on 32 vCPUs (AMD EPYC, Intel Xeon).", "convergence of saddles, with the descents to their ends, by B3LYP-D4 in C-PCM water, in PySCF, 4 runs (27 atoms): 823 to 5,154 s each on 8 vCPUs (AMD EPYC, Intel Xeon).", "relaxation of the lowest candidates by B3LYP-D4 in C-PCM water, in PySCF, 5 runs (27 atoms): 39 to 1,148 s each on 8 vCPUs (AMD EPYC, Intel Xeon).", "vibrations by B3LYP-D4 in C-PCM water, in PySCF, 9 runs (14 to 27 atoms): 98 to 1,068 s each on 16 vCPUs (AMD EPYC, Intel Xeon).", "def2-TZVPD single points in PySCF, in four functionals in SMD water, and in ωB97M-V also in C-PCM and a vacuum, 13 runs (3 to 27 atoms): 18 to 1,220 s each on 4 vCPUs (AMD EPYC, Intel Xeon).", "search by a learned potential (OrbMol-v2) plus a model of solvation, 4 runs (13 to 15 atoms): 21 to 167 s each on 16 vCPUs (AMD EPYC).", "relaxation of the lowest candidates by B3LYP-D4 in C-PCM water, in PySCF, 5 runs (3 to 15 atoms): 17 to 130 s each on 4 vCPUs (AMD EPYC).", "vibrations by B3LYP-D4 in C-PCM water, in PySCF, 3 runs (3 to 13 atoms): 7 to 184 s each on 4 vCPUs (AMD EPYC, Intel Xeon).", "search by a learned potential (OrbMol-v2) plus a model of solvation, 2 runs (3 to 4 atoms): 10 to 60 s each on 4 vCPUs (AMD EPYC)."]}